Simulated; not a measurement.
{"step": "SiIN(CH3)2* → N(CH3)2* + SiI*", "face": "NbSi₂(10-12)", "about": "Part of a network of reactions for the thermal atomic layer deposition of NbSi2 on itself. The slab was cut from the crystal at rev-vdW-DF2's lattice (a = 4.810, c = 6.607 Å), and is 7.6 Å thick, with its lowest 52% of atoms held and Si outermost. In rev-vdW-DF2 it had the lowest surface energy, by only 1 to 3%, of 24 endings of 6 low-index faces that aren't polar, each in its smallest cell, at chemical potentials midway between those of the film's equilibria with its two neighbouring solids. In rev-vdW-DF2's tests of this slab with Cl, CO and an adatom, a finer k-mesh than the energies' moved an energy of adsorption by up to 0.006 eV (0.5%), a wider cell (where the site was the same) by 0.01 eV (1.0%), and more held layers by 0.03 eV (2.5%), where the percentages are of those energies' mean size.", "method": "Plane-wave PAW DFT in our DFT code. rev-vdW-DF2 made the structures and vibrations, from starts that learned potentials proposed, and r²SCAN+rVV10, optB88-vdW and RPBE are single points on those structures. optB88-vdW is close kin to rev-vdW-DF2, so their agreement shows little, and RPBE has no dispersion, so it binds large fragments too weakly. A star marks what is adsorbed. Each fragment is alone in its cell on a clean face, where a film that grows is crowded and rough. Energies are electronic, with no zero-point energy unless they say so. The slab is Nb27Si60, with its lowest 45 atoms held, in a cell of 1.53 nm² by 25 Å, with a dipole correction. Its k-mesh is 2×2 shifted for structures and 3×3 shifted for energies, which are extrapolated from a Gaussian smearing of 0.2 eV. Each energy had a search for lower electronic states. rev-vdW-DF2's also tested for a magnet, and the other methods have spin only where it found one. Wavenumbers are with the slab held still, so by the reduced mass the stretch of a bond to one of its atoms is too low, by up to about half where that atom is much the lighter. Reactants and products are each at their lowest found, and apart, from runs that aren't among those timed here. Atoms count as bonded within 1.22 times the sum of their covalent radii plus 0.1 Å, and hollows of different stacking aren't told apart.", "search": "The learned potential PET-MAD began 18 scans and 40 guesses with the bonds half made, and refined the lowest, which it also tried at 24 other places. Another learned potential climbed from 32 copies of the lowest tops. DFT tried 2 of the lowest paths, and a lower one may exist. Moves between sites and conformers are taken to be faster than the step. One calculator jumped between all these structures, which is the likely cause of any warning on its trajectory's energy.", "known_errors": ["Against 15 barriers of small molecules on Ru, Rh, Ir and NiAl, derived from measurements (three are those of functionals that match molecular beams, one of them RPBE), the mean absolute error was 0.41 eV (46% of the mean size) in rev-vdW-DF2, 0.50 (55%) in r²SCAN+rVV10, 0.35 (39%) in optB88-vdW and 0.16 (18%) in RPBE. On average rev-vdW-DF2 put the 7 from the gas 0.56 eV (77%) too low, the 5 splittings on the surface 0.29 eV (31%) too low and the 3 recombinations 0.28 eV (22%) too high. In rev-vdW-DF2, 29 differences between them of over 0.2 eV (0.87 on average) were 58% off, and 86% had the right sign. So rev-vdW-DF2 missed our pass mark (0.2 eV and 25%, with differences under 50% off and 85% right in sign). RPBE met it. Trends between faces are barely tested. No measured case had a halogen, a precursor or a large ligand, or was on Mo or a silicide.", "A random 162 steps were searched again on PET-MAD alone, about three times as hard and from another seed. In rev-vdW-DF2 its top was over 0.1 eV lower (about 14% of a typical barrier) in 24, and that much higher in 11. Only 10 of the lower ones were converged saddles that lead to the products, and those were at most 0.5 eV lower.", "As a test of the program alone, VASP made r²SCAN+rVV10 single points on the same structures for 1099 steps of smaller fragments without spin. Its barriers differed from our DFT code's by a mean 0.004 eV (0.6% of their mean size), and by at most 0.03."], "outcome": "The top is a saddle that was converged on DFT's forces, with a negative curvature along its mode. DFT relaxations from its two sides gave the structures before and after it. Those could stop at 0.05 eV/Å, so either may be a shelf and no true minimum.", "top_above_the_reactants_eV": {"rev-vdW-DF2": 0.4, "r²SCAN+rVV10": 0.39, "optB88-vdW": 0.39, "RPBE": 0.32, "range": "0.08 eV, 21% of their mean size (0.01 eV without RPBE)"}, "reaction_energy_eV": {"rev-vdW-DF2": -0.36, "r²SCAN+rVV10": -0.43, "optB88-vdW": -0.36, "RPBE": -0.43, "range": "0.07 eV, 18% of their mean size (0.07 eV without RPBE)", "signs": "agree"}, "rates": {"about": "By transition-state theory, at kT/h over the highest in free energy of the top and the two sides, with no tunnelling, diffusion or count of equivalent paths. Where two fragments meet, a constant is per site, and is to be multiplied by both coverages. The adsorbate's atoms vibrate harmonically on a rigid slab, with imaginary modes and those under 50 cm⁻¹ raised to that, which understates the entropy of what is loosely bound.", "°C": [200, 300, 400], "forward": {"rev-vdW-DF2_zero_point_change_to_the_top_eV": -0.05, "rev-vdW-DF2_prefactor_over_the_top_at_300_°C_per_s": "1.8e+13", "log10_rate_constant_per_s": {"rev-vdW-DF2": [9.4, 10.2, 10.7], "r²SCAN+rVV10": [9.6, 10.2, 10.7], "optB88-vdW": [9.5, 10.2, 10.7], "RPBE": [10.3, 10.9, 11.3], "range": [0.9, 0.7, 0.6], "range_without_RPBE": [0.2, 0.0, 0.0]}}, "backward": {"rev-vdW-DF2_zero_point_change_to_the_top_eV": -0.04, "rev-vdW-DF2_prefactor_over_the_top_at_300_°C_per_s": "2.2e+13", "log10_rate_constant_per_s": {"rev-vdW-DF2": [5.6, 7.0, 8.0], "r²SCAN+rVV10": [5.0, 6.5, 7.6], "optB88-vdW": [5.7, 7.1, 8.1], "RPBE": [5.8, 7.1, 8.1], "range": [0.8, 0.6, 0.5], "range_without_RPBE": [0.7, 0.6, 0.5]}}}, "in_rev-vdW-DF2": {"apart": {"SiIN(CH3)2*": "N to 1 Si; Si to 2 Nb and 1 Si", "N(CH3)2*": "N to 1 Nb and 1 Si", "SiI*": "Si to 2 Nb and 2 Si"}, "along_the_path": {"before": {"eV_against_the_top_on_the_structures_mesh": -0.39, "parting_N5–Si10_Å": 1.93, "bonded": "N to 1 Si; Si to 2 Nb and 1 Si"}, "top": {"eV_against_the_top_on_the_structures_mesh": 0.0, "parting_N5–Si10_Å": 2.72, "bonded": "N to 1 Si; Si to 2 Nb and 3 Si"}, "after": {"eV_against_the_top_on_the_structures_mesh": -0.38, "parting_N5–Si10_Å": 4.0, "bonded": "N to 1 Nb and 1 Si; Si to 2 Nb and 3 Si"}}, "at_the_top": {"bonds_to_the_slab_Å": {"N5–Si(s)": [1.79], "Si10–Nb(s)": [2.58, 2.62], "Si10–Si(s)": [2.64, 2.64, 2.7]}, "own_bonds_Å": {"C1–N5": 1.46, "N5–C6": 1.46, "Si10–I11": 2.51}, "bader_charge_e": -0.9, "bader_charges_e": {"C1": 0.32, "N5": -1.39, "C6": 0.32, "Si10": 0.22, "I11": -0.43}, "work_function_eV": {"clean": 4.98, "with_it": 4.7}, "d_band_centre_of_the_bonded_atoms_when_clean_eV": 0.6, "largest_move_of_a_slab_atom_Å": 0.18, "wavenumbers_cm-1": "121i 29 46 82 92 113 132 164 213 230 260 279 300 389 530 927 1030 1061 1107 1133 1220 1381 1404 1412 1424 1425 1444 2882 2887 2944 2953 2992 3010", "structure_Å": "C1 0.00 0.00 2.34; H2 0.98 0.03 1.84; H3 -0.23 -1.05 2.60; H4 0.07 0.58 3.28; N5 -1.03 0.60 1.50; C6 -2.31 0.66 2.20; H7 -2.75 -0.35 2.36; H8 -3.04 1.26 1.63; H9 -2.16 1.14 3.18; Si10 -0.12 2.94 0.47; I11 -0.26 3.83 2.81; Si(s) -0.94 0.55 -0.28; Nb(s) -1.71 2.79 -1.55; Nb(s) 1.38 1.59 -1.20; Si(s) -0.80 5.23 -0.66; Si(s) 2.17 4.05 -0.45"}}, "doubts": ["Some of these results are doubtful; see the notes after them."], "notes_on_the_results": {"doubts": ["SiI* has a pose 0.26 eV lower in rev-vdW-DF2 that counts as broken, though its Si–I distance is only 3.29 Å, so its energy depends on where a bond is taken to end."]}, "run_times": ["a search for a fragment's poses with the learned potential PET-MAD (98 atoms): 711 s on 16 vCPUs (AMD EPYC).", "a search for a step's saddles with the learned potential PET-MAD (98 atoms): 782 s on 16 vCPUs (Intel Xeon).", "rev-vdW-DF2 search for a saddle and its ends in our DFT code, with the learned potential PET-MAD choosing the steps (98 atoms): 934 s on 16 vCPUs (Intel Xeon).", "rev-vdW-DF2 relaxation of a slab in our DFT code (87 atoms): 33 s on 16 vCPUs (AMD EPYC).", "rev-vdW-DF2 single point on a slab in our DFT code, with a search for lower electronic states, 3 runs (87 to 98 atoms): 16 to 909 s each on 16 vCPUs (AMD EPYC, Intel Xeon).", "r²SCAN+rVV10 single point on a slab in our DFT code, with a search for lower electronic states, 2 runs (87 to 98 atoms): 89 to 442 s each on 16 vCPUs (AMD EPYC, Intel Xeon).", "optB88-vdW single point on a slab in our DFT code, with a search for lower electronic states, 2 runs (87 to 98 atoms): 48 to 101 s each on 16 vCPUs (AMD EPYC).", "RPBE single point on a slab in our DFT code, with a search for lower electronic states, 2 runs (87 to 98 atoms): 24 to 82 s each on 16 vCPUs (AMD EPYC).", "searches for saddles and their ends with a learned potential, and not DFT (98 atoms): 16 s on one shared H100.", "rev-vdW-DF2 force constants of an adsorbate by finite differences in our DFT code, 2 runs (98 atoms): 1,441 to 3,276 s each on 16 vCPUs (Intel Xeon)."]}